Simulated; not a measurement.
{"formula": "Ca2Co(CN)2", "space_group": "Ibam", "property": "relaxed structure and formation energy", "method": {"name": "r²SCAN", "program": "dft", "known_error": "On magnetic metals in our tests, it missed measured formation enthalpies by 0.08 eV per atom and volumes by 2% on average. Its competing phases and elements may have used one too. Put on one zero, their energies agreed within 0.13 meV per atom in nine of ten, but about one magnetic run in fifty ended in another state."}, "notes": ["A learned potential took the relaxation's first steps, and DFT finished it. No distortion of lower symmetry was looked for, except any that an order of spins or orbitals brings, so the crystal may be unstable against one.", "The hull is built from a list of measured and predicted phases of these elements, in the same method. Most of those were relaxed by a learned potential and then loosely by DFT, which in a few left the potential's cell as it was.", "In our tests the cohesive energies of 22 transition metals missed by 0.4 eV per atom on average, and a compound carries its elements' errors in proportion.", "The states at the Fermi level are averaged over about 0.1 eV.", "Our list of phases has no other structure of this formula, so none was compared.", "Without a U, r²SCAN can turn an insulating salt or complex with moments into a metal.", "r²SCAN puts the magnetic metals Cr, Fe and Co too low in energy beside many of their compounds, so this crystal's energy above the hull may be too high."], "caution": "Some of these results are doubtful; see the notes after them.", "values": {"formation_energy_eV_per_atom": -0.682, "energy_above_hull_meV_per_atom": 9, "cohesive_energy_eV_per_atom": 5.5, "band_gap_eV": 0.0, "states_at_fermi_level_per_eV_per_atom": 0.26, "unenhanced_sommerfeld_coefficient_mJ_per_K2_per_mol_of_atoms": 0.62, "density_g_per_cm3": 3.63, "volume_Å3_per_atom": 12.5, "magnetic_order": "ferromagnetic", "kind_of_order_is_decided_in_this_method": false, "net_moment_μB_per_formula_unit": 0.29, "dimensions_of_bonding": 3, "is_polar": false, "nearest_neighbours_Å": {"C–N": 1.29, "Co–C": 1.9, "Ca–N": 2.38}, "neighbours": {"Ca": "5 N at 2.38 to 2.68 Å and 2 C at 2.53 and 2.69 Å [2 more C at 2.84 Å]", "Co": "4 C at 1.90 Å and 2 Co at 2.45 Å [CoC₄, with angles of 98, 99 and 134°]", "C": "1 N at 1.29 Å, 2 Co at 1.90 Å and 2 Ca at 2.53 and 2.69 Å", "N": "1 C at 1.29 Å and 5 Ca at 2.38 to 2.68 Å"}, "shortest_distances_of_other_pairs_Å": {"Ca–Co": 3.13, "Ca–Ca": 3.38}, "lowest_mixture_of_other_formulas": [{"formula": "Ca3Co(CN)3", "space_group": "P6_3/m", "share_of_atoms": 0.952, "formation_energy_eV_per_atom": -0.726, "structure_is_by_analogy": true}, {"formula": "Co", "share_of_atoms": 0.048}], "energy_above_that_mixture_meV_per_atom": 9}, "structure": {"cell": {"a": 7.292, "b": 9.79, "c": 4.904}, "sites": [["Ca", "8j", 0.1594, 0.3512, 0], ["Co", "4a", 0, 0, 0.25], ["C", "8j", 0.1701, 0.0761, 0], ["N", "8j", 0.1655, 0.6245, 0]], "relaxed_in": "r²SCAN", "before_relaxation": {"source": "a calculated one, made by putting other elements into a structure from the Materials Project or the Crystallography Open Database and relaxing it with the learned potential PET-OMat", "space_group": "Ibam", "cell": {"a": 7.221, "b": 10.07, "c": 4.925}, "sites": [["Ca", "8j", 0.1639, 0.3528, 0], ["Co", "4a", 0, 0, 0.25], ["C", "8j", 0.1683, 0.0783, 0], ["N", "8j", 0.1659, 0.6289, 0]]}}, "notes_on_the_results": {"notes": ["Through its 5 N, Ca shares edges with 7 Ca, and corners with 6 Ca (Ca–N–Ca 114 to 169°). That count leaves out Co and C.", "The formation energy is relative to fcc Ca, ferromagnetic fcc Co (lower in r²SCAN than its usual form), graphite and N₂ molecules.", "The magnetic order is undecided, since the lowest states are too close to rank with confidence. DFT often gives a metal weak moments that the real one lacks, so this one's may not be real.", "It has no gap, as the valence and conduction bands overlap, by at least 0.65 eV."]}, "run_times": {"relaxation_and_ground_state": ["The learned potential PET-OMat, first guess at the structure, which DFT may not use (14 atoms): 8 s on 4 vCPUs (AMD EPYC).", "r²SCAN single point, 3 runs (14 atoms): from 14 s (72 k-points, spin-polarised) to 16 s (256 k-points, light settings) on 4 vCPUs (AMD EPYC), summing to 45 s.", "r²SCAN single point, 18 runs: from 12 s (14 atoms, 256 k-points, spin-polarised, light settings) to 36 s (14 atoms, 576 k-points, spin-polarised) on 16 vCPUs (AMD EPYC), summing to 6.7 min.", "r²SCAN relaxation, 3 runs (14 atoms, 256 k-points): from 13 s (5 steps) to 34 s (spin-polarised, 4 steps) on 16 vCPUs (AMD EPYC), summing to 76 s.", "r²SCAN single point with band energies, 4 runs (14 atoms, 576 k-points, spin-polarised): from 36 s (bands at 44 k-points) to 1.9 min (bands at 700 k-points) on 16 vCPUs (AMD EPYC), summing to 4.1 min.", "Together these used 3.3 vCPU-hours."]}}